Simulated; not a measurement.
{"formula": "Tl3Sc3US8", "space_group": "R-3m", "property": "effective masses", "method": {"name": "r²SCAN+rVV10 without spin–orbit coupling or phonons, as the bare bands' conductivity masses, averaged over each edge's carriers at 300 K", "program": "The DFT code and BoltzTraP2 26.3.1"}, "notes": ["A carrier's mass is the harmonic mean over directions.", "The distance to the next band is the least at one k-point, among the states within 0.1 eV of the edge.", "The masses are averaged over magnetic domains.", "The moments are held in their order, which a real crystal may have lost at 300 K. Another order, even of nearly the same energy, can halve or double a heavy mass.", "In reality an actinide's 5f bands are much changed by spin–orbit coupling and by correlation, which are left out, so the figures for any edge that is made of them are only a rough guide.", "The remaining notes are on the crystal's structure and ground state.", "A partly filled 5f shell has several states in r²SCAN, and a calculation can end in one that is up to 0.1 eV per atom above the lowest, with another gap and another ranking of the magnetic orders.", "The ground state's moments on uranium are the spins alone, without the orbital moments that spin–orbit coupling brings. The real moments on uranium, and their order, may be quite different, or they may vanish.", "r²SCAN puts the filled 5f levels of uranium too high and the empty ones too low, so the real gap may be much wider than r²SCAN's.", "With spin–orbit coupling a gap in r²SCAN+rVV10 is usually too narrow, so it needn't be nearer the real one than the gap without.", "r²SCAN+rVV10 can choose the wrong magnetic order, or give one to a crystal that really has none."], "caution": "Some of these results are doubtful; see the notes after them.", "structure": {"cell": {"a": 7.622, "c": 22.328}, "sites": [["Tl", "9d", 0.5, 0, 0.5], ["Sc", "9e", 0.5, 0, 0], ["U", "3a", 0, 0, 0], ["S", "6c", 0, 0, 0.2705], ["S", "18h", 0.1609, 0.8391, 0.6022]], "relaxed_in": "r²SCAN+rVV10", "starting_structure": "a calculated one from the Alexandria database"}, "values": {"electron_mass_mₑ": 7.6, "electron_masses_by_direction_mₑ": {"in the ab plane": 5.8, "along c": 22}, "electron_density_of_states_mass_mₑ": 7.2, "effective_density_of_conduction_states_at_300_K_per_cm3": 4.9e+20, "distance_to_the_next_conduction_band_of_its_spin_eV": 0.07, "hole_mass_mₑ": 8.9, "hole_masses_by_direction_mₑ": {"in the ab plane": 8.2, "along c": 11}, "hole_density_of_states_mass_mₑ": 5.6, "effective_density_of_valence_states_at_300_K_per_cm3": 3.3e+20, "distance_to_the_next_valence_band_of_its_spin_eV": 0.01}, "ground_state": {"method": "r²SCAN+rVV10", "program": "dft", "energy_above_hull_meV_per_atom": 28, "magnetic_order": "antiferromagnetic"}, "notes_on_the_results": {"notes": ["The gap of these bands, 0.74 eV, is well under HSE06's, 1.58, so their edges may be other states than the real ones, or have other shapes.", "The magnetic cell is twice as large as the crystal's primitive cell. That folds the bands, so the next band can be the same one, brought from another wavevector.", "The remaining notes are on the crystal's structure and ground state.", "A distortion to a lower symmetry strains the crystal by up to 0.3%, which is averaged out in the structure that is given.", "The ground state's band edges weren't searched for again with spin–orbit coupling, so its gap with that may be too wide."], "on_the_method": {"known_error": "We have no test on magnets or on bands as narrow as its electrons' and holes', whose masses depend strongly on the functional, and whose real carriers often hop as small polarons."}}, "run_times": {"this_property": ["r²SCAN+rVV10 single point with band energies, 5 runs (30 atoms, 75 k-points, spin-polarised): from 2.0 min (bands at 20 k-points) to 14 min (bands at 320 k-points) on 16 vCPUs, summing to 32 min.", "BoltzTraP2, band interpolation and Boltzmann transport (30 atoms, 16 bands, 312 irreducible k-points): 12 s on 4 vCPUs (AMD EPYC).", "Together these used 8.6 vCPU-hours."]}}